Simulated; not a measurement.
{"formula": "SrPbHgCl6", "space_group": "P-31c", "property": "orbital make-up of the electronic states", "method": {"name": "r²SCAN+rVV10, with Löwdin's projections of the states", "program": "our DFT code", "known_error": "In our tests on 61 crystals, our DFT code and VASP agreed within 0.05 eV on a centre and 1 point on a share nine times in ten, but another choice of orbitals often changes a share by 10 to 60% of itself, and typically moves a centre by 0.1 eV, or by 0.3 for an early metal's d and 0.7 for a metal's p."}, "notes": ["Our DFT code projects the states on free atoms' orbitals, made orthogonal by Löwdin's method, and our own script averages over energy, so counts and shares are approximate.", "A shell's centre is the mean energy of the middle 80% of its filled states, over all its element's atoms, and its marks are the means around their 10% and 90% points. Its count includes its share of the bonds, so a formally empty shell has one too.", "Energies are from the valence-band top, and states are counted down to −17 eV. A shell may have gaps between its marks, so its centre is a mean and needn't be a level. Weight in a distant band can pull a mark far out, and the centre too.", "The shares of the highest filled and the lowest empty state are means over any states that are degenerate with them. Those within 0.3 eV can differ, since a flatter band nearby can outweigh that state.", "The empty d shell of Sr is projected on for the shares, and not for the counts.", "The d shell of Sr is wide enough to take in part of the neighbours' states, so its weight in the filled states can be too high.", "These states are calculated without spin–orbit coupling, which would split Hg 5d and Pb 6p.", "The remaining notes are on the crystal's structure and ground state.", "Without spin–orbit coupling, the gap in r²SCAN+rVV10 of a halide of Tl or Pb is typically about 10% too narrow.", "With spin–orbit coupling a gap in r²SCAN+rVV10 is usually too narrow, so it needn't be nearer the real one than the gap without."], "caution": "Some of these results are doubtful; see the notes after them.", "values": {"filled_shells": {"Pb 6s": {"electrons_per_atom": 2.0, "centre_eV": -6.0, "lower_mark_eV": -7.7, "upper_mark_eV": -0.5}, "Pb 6p": {"electrons_per_atom": 1.2, "centre_eV": null, "lower_mark_eV": null, "upper_mark_eV": -1.7}, "Hg 5d": {"electrons_per_atom": 10.0, "centre_eV": -5.44, "lower_mark_eV": -5.7, "upper_mark_eV": -3.7}, "Cl 3p": {"electrons_per_atom": 5.6, "centre_eV": -1.82, "lower_mark_eV": -3.6, "upper_mark_eV": -0.8}}, "shares_within_0.3_eV_of_the_valence_band_top_percent": {"Cl 3p": 76, "Pb 6s": 14, "Hg 5d": 7, "Sr 4d": 1, "Pb 6p": 1, "the rest": 1}, "shares_within_0.3_eV_of_the_conduction_band_bottom_percent": {"Cl 3p": 25, "Pb 6p": 15, "Sr 4d": 2, "the rest": 58}, "shares_of_the_highest_filled_state_percent": {"Cl 3p": 76, "Pb 6s": 15, "Hg 5d": 8, "the rest": 1}, "shares_of_the_lowest_empty_state_percent": {"Cl 3p": 22, "Pb 6p": 20, "Sr 4d": 2, "the rest": 56}}, "structure": {"cell": {"a": 7.066, "c": 12.312}, "sites": [["Sr", "2c", "1/3", "2/3", 0.25], ["Pb", "2b", 0, 0, 0], ["Hg", "2d", "2/3", "1/3", 0.25], ["Cl", "12i", 0.0227, 0.3562, 0.6254]], "relaxed_in": "r²SCAN+rVV10", "starting_structure": "a calculated one from the Alexandria database"}, "ground_state": {"method": "r²SCAN+rVV10", "program": "our DFT code", "energy_above_hull_meV_per_atom": 77, "magnetic_order": "none"}, "notes_on_the_results": {"notes": ["Part of Pb 6p lies far down, among the s bands, which pull its lower mark down to −14.2 eV, and can pull its centre too, which comes out at −4.69 eV, so neither is given as a value.", "The rest of the states lies in shells that aren't named, such as most elements' outer s, or in no orbital, as between the atoms. At the conduction-band bottom it is so large that the named shells are a poor description. Most metals' empty p shells aren't projected on, so their neighbours' counts and shares take in part of that weight."]}, "run_times": {"this_property": ["Our DFT code, r²SCAN+rVV10 single point with density of states, 2 runs (18 atoms, 48 k-points, 405-point k-mesh for the density of states): 25 s each on 16 vCPUs (Intel Xeon).", "Of these, the runs added for the analysis of the shells (methods run: r²SCAN+rVV10) used 6.7 vCPU-minutes.", "Of these, the runs added for the analysis of the band edges (methods run: r²SCAN+rVV10) used 6.7 vCPU-minutes.", "A calculation may also rest on runs that weren't added for it."]}}